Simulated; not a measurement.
{"series": "BHOC(CF3)(CHC(CF3)(O))* → hfac* + BH* (hfac is hexafluoroacetylacetonate, C5HO2F6), on the clean faces of conductors", "what_changes": "the face", "about": "These values are gathered from the members' own records, and the series may have further members that aren't given here. A pair of members is compared in the methods that have both. The methods disagree on it if two put it in opposite orders, each by more than any stated margin, and it's otherwise too close to tell if one is within that margin. Signs are counted likewise. A percentage is null where the mean size is within the margin. Agreement between methods doesn't show that they're right.", "quantities": [{"quantity": "the reaction's energy, in eV", "methods_and_checks": ["Plane-wave PAW DFT. rev-vdW-DF2 made the structures and vibrations, from starts that learned potentials proposed, and r²SCAN+rVV10, optB88-vdW and RPBE are single points on those structures. optB88-vdW is close kin to rev-vdW-DF2, so their agreement shows little, and RPBE has no dispersion, so it binds large fragments too weakly. A star marks what is adsorbed. Each fragment is alone in its cell on a clean face, where a film that grows is crowded and rough. Energies are electronic, with no zero-point energy unless they say so. Against 9 binding energies of H, O and small molecules on Ru, Rh and Ir, derived from measurements, the mean absolute error was 0.33 eV (29% of the mean size) in rev-vdW-DF2, 0.49 (43%) in r²SCAN+rVV10, 0.33 (29%) in optB88-vdW and 0.29 (25%) in RPBE. In rev-vdW-DF2, all of them were too strong. RPBE's error is mostly that of NH₃ and two alkanes, which it binds too weakly or not at all. In rev-vdW-DF2, 7 differences between them of over 0.2 eV (0.61 on average) were 25% off, and 100% had the right sign. So rev-vdW-DF2 missed our pass mark (0.2 eV and 25%, with differences under 50% off and 85% right in sign). Trends between faces are barely tested. No measured case had a halogen, a precursor or a large ligand, or was on Mo or a compound."], "members": [{"member": "Cu(111)", "rev-vdW-DF2": 0.84, "r²SCAN+rVV10": 0.94, "optB88-vdW": 0.78, "RPBE": 0.12}, {"member": "Ir(100)", "rev-vdW-DF2": -0.44, "r²SCAN+rVV10": -0.56, "optB88-vdW": -0.29, "RPBE": -0.56}, {"member": "Ir(111)", "rev-vdW-DF2": 0.13, "r²SCAN+rVV10": 0.02, "optB88-vdW": 0.23, "RPBE": 0.15}, {"member": "Ir(211)", "rev-vdW-DF2": -0.32, "r²SCAN+rVV10": -0.39, "optB88-vdW": -0.17, "RPBE": -0.62}, {"member": "Rh(100)", "rev-vdW-DF2": -0.28, "r²SCAN+rVV10": -0.37, "optB88-vdW": -0.27, "RPBE": -0.4}, {"member": "Rh(111)", "rev-vdW-DF2": 0.69, "r²SCAN+rVV10": 0.67, "optB88-vdW": 0.63, "RPBE": 0.63}, {"member": "Rh(211)", "rev-vdW-DF2": 0.03, "r²SCAN+rVV10": -0.16, "optB88-vdW": 0.13, "RPBE": 0.21}, {"member": "Ru(0001)", "rev-vdW-DF2": 0.56, "r²SCAN+rVV10": 0.51, "optB88-vdW": 0.52, "RPBE": 0.54}], "agreement": {"margin": 0.05, "all methods but RPBE": {"on_each_member's_sign": {"agree": 6, "disagree": 1, "too_close_to_tell": 1}, "on_each_pair's_order": {"agree": 26, "disagree": 0, "too_close_to_tell": 2}}, "all methods": {"on_each_member's_sign": {"agree": 6, "disagree": 1, "too_close_to_tell": 1}, "on_each_pair's_order": {"agree": 20, "disagree": 6, "too_close_to_tell": 2}}, "r²SCAN+rVV10 against rev-vdW-DF2": {"on_each_member's_sign": {"agree": 6, "disagree": 0, "too_close_to_tell": 2}, "on_each_pair's_order": {"agree": 27, "disagree": 0, "too_close_to_tell": 1}, "mean_difference": -0.0688, "mean_absolute_difference_as_percent_of_the_mean_size": 22.8, "mean_absolute_difference_in_changes_between_members_as_percent_of_their_mean_size": 16.4}, "optB88-vdW against rev-vdW-DF2": {"on_each_member's_sign": {"agree": 7, "disagree": 0, "too_close_to_tell": 1}, "on_each_pair's_order": {"agree": 26, "disagree": 0, "too_close_to_tell": 2}, "mean_difference": 0.0438, "mean_absolute_difference_as_percent_of_the_mean_size": 20.4, "mean_absolute_difference_in_changes_between_members_as_percent_of_their_mean_size": 18.2}, "RPBE against rev-vdW-DF2": {"on_each_member's_sign": {"agree": 7, "disagree": 0, "too_close_to_tell": 1}, "on_each_pair's_order": {"agree": 21, "disagree": 5, "too_close_to_tell": 2}, "mean_difference": -0.142, "mean_absolute_difference_as_percent_of_the_mean_size": 46.8, "mean_absolute_difference_in_changes_between_members_as_percent_of_their_mean_size": 49.7}}}, {"quantity": "the barrier, as the rise from the reactants to the highest of them, the top and the products, in eV", "methods_and_checks": ["Plane-wave PAW DFT. rev-vdW-DF2 made the structures and vibrations, from starts that learned potentials proposed, and r²SCAN+rVV10, optB88-vdW and RPBE are single points on those structures. optB88-vdW is close kin to rev-vdW-DF2, so their agreement shows little, and RPBE has no dispersion, so it binds large fragments too weakly. A star marks what is adsorbed. Each fragment is alone in its cell on a clean face, where a film that grows is crowded and rough. Energies are electronic, with no zero-point energy unless they say so. Against 15 barriers of small molecules on Ru, Rh, Ir and NiAl, derived from measurements (three are those of functionals that match molecular beams, one of them RPBE), the mean absolute error was 0.41 eV (46% of the mean size) in rev-vdW-DF2, 0.50 (55%) in r²SCAN+rVV10, 0.35 (39%) in optB88-vdW and 0.16 (18%) in RPBE. On average rev-vdW-DF2 put the 7 from the gas 0.56 eV (77%) too low, the 5 splittings on the surface 0.29 eV (31%) too low and the 3 recombinations 0.28 eV (22%) too high. In rev-vdW-DF2, 29 differences between them of over 0.2 eV (0.87 on average) were 58% off, and 86% had the right sign. So rev-vdW-DF2 missed our pass mark (0.2 eV and 25%, with differences under 50% off and 85% right in sign). RPBE met it. Trends between faces are barely tested. No measured case had a halogen, a precursor or a large ligand, or was on Mo or a silicide."], "members": [{"member": "Cu(111)", "rev-vdW-DF2": 1.14, "r²SCAN+rVV10": 1.4, "optB88-vdW": 1.06, "RPBE": 0.38}, {"member": "Ir(100)", "rev-vdW-DF2": 0.66, "r²SCAN+rVV10": 0.63, "optB88-vdW": 0.75, "RPBE": 0.65}, {"member": "Ir(111)", "r²SCAN+rVV10": 0.89, "optB88-vdW": 0.99, "RPBE": 1.0}, {"member": "Ir(211)", "rev-vdW-DF2": 0.91, "r²SCAN+rVV10": 0.95, "optB88-vdW": 0.98, "RPBE": 0.78}, {"member": "Rh(100)", "note": "Further bonds part past its top.", "rev-vdW-DF2": 0.7, "r²SCAN+rVV10": 0.72, "optB88-vdW": 0.75, "RPBE": 0.78}, {"member": "Rh(111)", "rev-vdW-DF2": 1.33, "r²SCAN+rVV10": 1.4, "optB88-vdW": 1.29, "RPBE": 1.38}, {"member": "Rh(211)", "note": "Further bonds part past its top.", "rev-vdW-DF2": 0.7, "r²SCAN+rVV10": 0.74, "optB88-vdW": 0.74, "RPBE": 0.65}, {"member": "Ru(0001)", "rev-vdW-DF2": 1.13, "r²SCAN+rVV10": 1.13, "optB88-vdW": 1.13, "RPBE": 1.21}]}]}